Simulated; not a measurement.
{"formula": "LiCr(PO4)(OH)", "space_group": "P-1", "property": "electric field gradients and quadrupole couplings", "method": {"name": "r²SCAN+U (U = 1 eV on Cr)", "program": "dft", "known_error": "In our tests on 74 crystals, none a known magnet or with a U, 83 quadrupole couplings lay typically 10% from the measured ones, but small ones can be far off, and in four salts with nearly degenerate d orbitals Fe's Mössbauer splittings were mostly 1.6 to 3 times too large."}, "notes": ["The gradients are for atoms at rest. Vzz is the tensor's principal value of largest size. A coupling is the size of eQVzz/h, for the isotope's tabulated quadrupole moment Q (Stone, IAEA, INDC(NDS)-0833, 2021). A site's number counts its element's sites in the structure's order.", "The gradients are those of the magnetic state, whose order, uneven filling of the orbitals or slight distortion can give a site a gradient or an asymmetry that the structure's symmetry forbids. Where it makes a site's atoms differ, the largest is given. An NQR line leaves out the hyperfine field of that order, which would split it.", "Our tests had no ²H. Where water or a CH₃, NH₃ or NH₄ group turns, a measured coupling is an average, and can be far smaller.", "The remaining notes are on the crystal's structure and ground state.", "In our tests on oxides, the gap in r²SCAN with a U missed measured ones by 0.5 eV on average, and was about as often too wide as too narrow.", "r²SCAN+U can choose the wrong magnetic order, or give one to a crystal that really has none."], "caution": "Some of these results are doubtful; see the notes after them.", "values": {"sites": {"Li": {"Vzz_1e21_V_per_m2": 0.125, "asymmetry": 0.7, "Vzz_axis": "towards a neighbouring O", "isotope": "7Li", "quadrupole_coupling_size_MHz": 0.121, "highest_NQR_line_MHz": 0.065}, "Cr1": {"Vzz_1e21_V_per_m2": 1.81, "asymmetry": 0.39, "isotope": "53Cr", "quadrupole_coupling_size_MHz": 6.57, "highest_NQR_line_MHz": 3.37}, "Cr2": {"Vzz_1e21_V_per_m2": 1.45, "asymmetry": 0.51, "isotope": "53Cr", "quadrupole_coupling_size_MHz": 5.28, "highest_NQR_line_MHz": 2.75}, "H": {"Vzz_1e21_V_per_m2": 3.56, "asymmetry": 0.08, "isotope": "2H", "quadrupole_coupling_size_MHz": 0.246, "highest_NQR_line_MHz": 0.189}, "P": {"Vzz_1e21_V_per_m2": -0.89, "asymmetry": 0.08}, "O1": {"Vzz_1e21_V_per_m2": 8.96, "asymmetry": 0.41, "isotope": "17O", "quadrupole_coupling_size_MHz": 5.55, "highest_NQR_line_MHz": 1.61}, "O2": {"Vzz_1e21_V_per_m2": 9.25, "asymmetry": 0.96, "isotope": "17O", "quadrupole_coupling_size_MHz": 5.72, "highest_NQR_line_MHz": 1.52}, "O3": {"Vzz_1e21_V_per_m2": 9.68, "asymmetry": 0.36, "isotope": "17O", "quadrupole_coupling_size_MHz": 5.99, "highest_NQR_line_MHz": 1.75}, "O4": {"Vzz_1e21_V_per_m2": 9.54, "asymmetry": 0.48, "isotope": "17O", "quadrupole_coupling_size_MHz": 5.91, "highest_NQR_line_MHz": 1.7}, "O5": {"Vzz_1e21_V_per_m2": 9.95, "asymmetry": 0.14, "isotope": "17O", "quadrupole_coupling_size_MHz": 6.16, "highest_NQR_line_MHz": 1.84}}}, "structure": {"cell": {"a": 5.085, "b": 5.311, "c": 7.214, "alpha": 106.65, "beta": 109.19, "gamma": 97.69}, "sites": [["Li", "2i", 0.2549, 0.6066, 0.1767], ["Cr", "1a", 0, 0, 0], ["Cr", "1b", 0, 0, 0.5], ["H", "2i", 0.3553, 0.0694, 0.3469], ["P", "2i", 0.3227, 0.6385, 0.7684], ["O", "2i", 0.1108, 0.6597, 0.8818], ["O", "2i", 0.1587, 0.954, 0.2768], ["O", "2i", 0.2661, 0.7879, 0.6122], ["O", "2i", 0.3109, 0.3387, 0.6631], ["O", "2i", 0.3675, 0.244, 0.0669]], "relaxed_in": "r²SCAN+U (U = 1 eV on Cr)", "starting_structure": "a calculated one from the Materials Project"}, "ground_state": {"method": "r²SCAN+U", "program": "dft", "energy_above_hull_meV_per_atom": 0, "magnetic_order": "ferromagnetic", "kind_of_order_is_decided_in_this_method": false}, "notes_on_the_results": {"notes": ["Where the asymmetry is near 1, Vzz's sign and axis say little.", "The remaining notes are on the crystal's structure and ground state.", "The magnetic order is undecided, since the lowest states are too close to rank with confidence.", "The gap depends on the order: in r²SCAN+U and on the same k-points, another state, with opposed spins and no net moment, has a gap that is 0.27 eV wider."]}, "run_times": {"this_property": ["r²SCAN+U single point with electric field gradients (18 atoms, 280 k-points, spin-polarised): 14 s on 16 vCPUs (AMD EPYC)."]}}